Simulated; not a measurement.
{"formula": "Sc2ZrRu3Ge3", "space_group": "Amm2", "property": "orbital make-up of the electronic states", "method": {"name": "r²SCAN, with Löwdin's projections of the states", "program": "our DFT code", "known_error": "In our tests on 61 crystals, our DFT code and VASP agreed within 0.05 eV on a centre and 1 point on a share nine times in ten, but another choice of orbitals often changes a share by 10 to 60% of itself, and typically moves a centre by 0.1 eV, or by 0.3 for an early metal's d and 0.7 for a metal's p."}, "notes": ["Our DFT code projects the states on free atoms' orbitals, made orthogonal by Löwdin's method, and our own script averages over energy, so counts and shares are approximate.", "A shell's centre is the mean energy of the middle 80% of its filled states, over all its element's atoms, and its marks are the means around their 10% and 90% points. Its count includes its share of the bonds, so a formally empty shell has one too.", "Energies are from the Fermi level, and states are counted down to −12 eV, or −17 for Sc 3d, Zr 4d, Ge 4s and Ge 4p. A shell may have gaps between its marks, so its centre is a mean and needn't be a level. Weight in a distant band can pull a mark far out, and the centre too.", "Densities of states are of both spins, and are converged to about 5%, except beside narrow peaks and in dips. Those at the Fermi level are averaged over about 0.1 eV, so beside a steep edge they take in its tail.", "The rest of the states lies in shells that aren't named, such as most elements' outer s, or in no orbital, as between the atoms. Most metals' empty p shells aren't projected on, so their neighbours' counts and shares take in part of that weight.", "The d shell of Sc is wide enough to take in part of the neighbours' states, so its weight in the filled states and at the Fermi level can be too high."], "caution": "The crystal's structure or ground state is in some doubt; see the notes after the results.", "values": {"filled_shells": {"Sc 3d": {"electrons_per_atom": 1.9, "centre_eV": -2.25, "lower_mark_eV": -6.3, "upper_mark_eV": -0.6}, "Zr 4d": {"electrons_per_atom": 3.0, "centre_eV": -2.63, "lower_mark_eV": -6.5, "upper_mark_eV": -0.8}, "Ru 4d": {"electrons_per_atom": 7.4, "centre_eV": -2.46, "lower_mark_eV": -4.6, "upper_mark_eV": -1.0}, "Ge 4s": {"electrons_per_atom": 1.3, "centre_eV": -9.45, "lower_mark_eV": -10.4, "upper_mark_eV": -6.3}, "Ge 4p": {"electrons_per_atom": 3.0, "centre_eV": -3.39, "lower_mark_eV": -5.3, "upper_mark_eV": -1.1}}, "states_at_the_fermi_level_per_eV_per_atom": 0.38, "mean_states_per_eV_per_atom_in_ranges_from_the_fermi_level": {"−1.5 to 0 eV": 0.65, "−0.3 to 0 eV": 0.33, "0 to 0.3 eV": 0.38, "0 to 1.5 eV": 0.59}, "shares_at_the_fermi_level_percent": {"Ru 4d": 45, "Sc 3d": 20, "Zr 4d": 15, "Ge 4p": 14, "Ge 4s": 2, "the rest": 5}, "states_at_the_fermi_level_per_eV_per_atom_of_its_element": {"Sc 3d": 0.34, "Zr 4d": 0.5, "Ru 4d": 0.51, "Ge 4s": 0.017, "Ge 4p": 0.16}}, "structure": {"cell": {"a": 3.562, "b": 11.923, "c": 6.901}, "sites": [["Sc", "4d", 0, 0.2029, 0], ["Zr", "2a", 0, 0, 0.3898], ["Ru", "2b", 0.5, 0, 0.0469], ["Ru", "4e", 0.5, 0.123, 0.6694], ["Ge", "2a", 0, 0, 0.7988], ["Ge", "4e", 0.5, 0.1692, 0.2952]], "relaxed_in": "r²SCAN", "starting_structure": "a calculated one from the Open Quantum Materials Database"}, "ground_state": {"method": "r²SCAN", "program": "our DFT code", "energy_above_hull_meV_per_atom": 3, "magnetic_order": "ferrimagnetic", "kind_of_order_is_decided_in_this_method": false}, "notes_on_the_results": {"notes": ["Within 1.5 eV of the Fermi level the density of states, per eV and atom and averaged over about 0.1 eV, is highest (1.09) at −1.05 eV. It stays above half of that from −2.73 to −0.73 eV, which reaches beyond those 1.5 eV. Within 1.5 eV of the Fermi level it is lowest (0.27) at +0.45 eV.", "The remaining notes are on the crystal's structure and ground state.", "The magnetic order is undecided, since the lowest states are too close to rank with confidence. DFT often gives a metal weak moments that the real one lacks, so this one's may not be real."]}, "run_times": {"this_property": ["Our DFT code, r²SCAN single point with density of states (9 atoms, 360 k-points, 2,178-point k-mesh for the density of states, spin-polarised): 1.9 min on 16 vCPUs (AMD EPYC)."]}}